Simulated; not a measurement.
{"formula": "Fr3CoF6", "space_group": "P-1", "property": "refractive index and optical absorption", "method": {"name": "r²SCAN+U by independent particles, moved to HSE06's gap, without excitons, local fields, phonons or spin–orbit coupling", "program": "dft", "known_error": "We have no test on magnets, and in our tests on 54 other crystals with direct gaps over 1.2 eV, it missed the refractive index measured below the gap by 3% on average."}, "notes": ["In a magnet one shift for all transitions is crude, and those within an ion's own shell, which colour many such crystals, are missing.", "Spin–orbit coupling, which is left out, narrows the band gap by an estimated 0.06 eV, and may move the onsets by as much.", "The onsets share the error of HSE06's gap. In our tests on 44 magnetic insulators of 3d metals, HSE06 missed the measured gap, mostly an edge of absorption, by 0.7 eV on average, and was usually too wide.", "The remaining notes are on the crystal's structure and ground state.", "Nearly all the compounds of Fr from which the hull is built are copies of like elements' compounds, so a missing competing phase is likelier than usual.", "In our tests on five chlorides and bromides, the gap in r²SCAN with a U was up to 1.5 eV too narrow. We have tested no fluoride, whose gap may be several eV too narrow.", "r²SCAN+U can choose the wrong magnetic order, or give one to a crystal that really has none.", "With a U, an order of the d orbitals can distort a crystal far more than it really does."], "caution": "Some of these results are doubtful; see the notes after them.", "values": {"refractive_index_at_long_wavelengths": 1.58, "electronic_permittivity": 2.5, "refractive_index_at_589_nm": 1.6, "refractive_index_at_589_nm_by_polarisation": {"at 53° from c": 1.59, "at 35° from b": 1.6, "at 38° from c": 1.61}, "birefringence_at_long_wavelengths": 0.018, "birefringence_at_589_nm": 0.02, "abbe_number": 50, "onset_of_direct_absorption_at_1_per_μm_eV": 4.24, "onset_above_band_gap_eV": 0.03, "onset_of_direct_absorption_at_10_per_μm_eV": 5.28, "direct_absorption_at_589_nm_per_μm": 0, "efficiency_of_an_ideal_solar_cell_0.5_μm_thick_by_direct_absorption_percent": 0.0}, "structure": {"cell": {"a": 6.639, "b": 6.677, "c": 6.858, "alpha": 61.02, "beta": 61.83, "gamma": 60.44}, "sites": [["Fr", "1a", 0, 0, 0], ["Fr", "2i", 0.2507, 0.2437, 0.2629], ["Co", "1h", 0.5, 0.5, 0.5], ["F", "2i", 0.2662, 0.3346, 0.6616], ["F", "2i", 0.2784, 0.7413, 0.6607], ["F", "2i", 0.3649, 0.7016, 0.2484]], "relaxed_in": "r²SCAN+U (U = 2.3 eV on Co)", "starting_structure": "a guess, made by putting other elements into another crystal's structure, with its cell estimated from like compounds, by learned potentials and a fit to DFT's volumes"}, "ground_state": {"method": "r²SCAN+U", "program": "dft", "energy_above_hull_meV_per_atom": 0, "magnetic_order": "antiferromagnetic"}, "notes_on_the_results": {"notes": ["Every transition is moved up by 1.61 eV, which makes the least direct gap 4.23 eV, as in HSE06. That is also its band gap, to within 0.02 eV.", "The transition across r²SCAN+U's least direct gap is forbidden or nearly so: its Kane energy 2|p|²/m is under 0.01 eV. No transition at that point up to 3.0 eV higher has a mean Kane energy of 1 eV.", "Some polarisation reaches 1 per μm at 4.23 eV, but from 4.46 to 5.02 eV none does, and only at 5.20 eV do they all. The first polarisation lies at 43° from c and the last at 47° from b, 90° apart. In between, the strongest absorption falls back to 0.00 per μm, at 4.74 eV.", "Up to 11 eV, the mean ε₂, smoothed by 0.1 eV, has peaks of 1.3 at 5.5 eV, 0.91 at 6.4 eV, 1.8 at 7.6 eV and 0.87 at 8.8 eV.", "A weaker band lies below the main absorption, and the onset at 1 per μm may be either's.", "The remaining notes are on the crystal's structure and ground state.", "The crystal's relaxation began in space group Fm-3m with 10 atoms in the primitive cell, and didn't keep that symmetry."]}, "run_times": {"this_property": ["HSE06 single point with band energies (20 atoms, 12 k-points, bands at 2 k-points, spin-polarised): 96 s on 32 vCPUs (Intel Xeon).", "r²SCAN+U single point with independent-particle optics, 2 runs (20 atoms, 108 k-points, spin-polarised): 2.3 min (1 k-point for the optics, 48 empty bands) and 66 min (93 empty bands, k·p interpolation between the k-points) on 16 vCPUs (Intel Xeon).", "Together these used 19 vCPU-hours."]}}